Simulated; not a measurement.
{"formula": "SrEu(CN2)Br2", "space_group": "Cm", "property": "refractive index and optical absorption", "method": {"name": "r²SCAN by independent particles, moved to HSE06's gap, without excitons, local fields, phonons or spin–orbit coupling", "program": "dft", "known_error": "We have no test on magnets, and in our tests on 54 other crystals with direct gaps over 1.2 eV, it missed the refractive index measured below the gap by 3% on average."}, "notes": ["The onsets share the error of HSE06's gap. In our tests on three rock-salt chalcogenides of divalent europium, HSE06's gap was 1 to 1.5 eV narrower than the measured one, and we have no test on its other compounds.", "The remaining notes are on the crystal's structure and ground state.", "r²SCAN can make the volume of a compound of divalent Eu 5% too small.", "r²SCAN puts europium's filled 4f states too high, so the real gap may be much wider than r²SCAN's.", "r²SCAN can choose the wrong magnetic order, or give one to a crystal that really has none."], "caution": "Some of these results are doubtful; see the notes after them.", "values": {"refractive_index_at_long_wavelengths": 1.83, "electronic_permittivity": 3.34, "refractive_index_at_589_nm": 1.87, "refractive_index_at_589_nm_by_polarisation": {"at 22° from c": 1.79, "along b": 1.8, "at 14° from a": 2.02}, "birefringence_at_long_wavelengths": 0.21, "birefringence_at_589_nm": 0.227, "abbe_number": 22, "onset_of_direct_absorption_at_1_per_μm_eV": 3.42, "onset_above_band_gap_eV": 0.24, "onset_of_direct_absorption_at_10_per_μm_eV": 3.52, "direct_absorption_at_589_nm_per_μm": 0, "efficiency_of_an_ideal_solar_cell_0.5_μm_thick_by_direct_absorption_percent": 1.6}, "structure": {"cell": {"a": 9.924, "b": 4.312, "c": 7.496, "beta": 97.33}, "sites": [["Sr", "2a", 0, 0, 0], ["Eu", "2a", 0.3622, 0, 0.5709], ["C", "2a", 0.6807, 0, 0.7833], ["N", "2a", 0.5664, 0, 0.8305], ["N", "2a", 0.7951, 0, 0.7359], ["Br", "2a", 0.0528, 0, 0.4387], ["Br", "2a", 0.3104, 0, 0.1374]], "relaxed_in": "r²SCAN", "starting_structure": "a calculated one from the Open Quantum Materials Database"}, "ground_state": {"method": "r²SCAN", "program": "dft", "energy_above_hull_meV_per_atom": 1, "magnetic_order": "ferromagnetic", "kind_of_order_is_decided_in_this_method": false}, "notes_on_the_results": {"notes": ["Every transition is moved up by 1.92 eV, which makes the least direct gap 3.27 eV, as in HSE06. The band gap in HSE06 is 3.18 eV, and without phonons nothing is absorbed between the two.", "The transition across r²SCAN's least direct gap, at Γ, is weak: its Kane energy 2|p|²/m is 0.03 eV, as a mean over polarisations. That is summed over the 2 transitions within about 0.03 eV of the lowest. No transition at that point up to 3.0 eV higher has a mean Kane energy of 1 eV.", "The polarisations' onsets lie close together: their spread, from where one reaches 1 per μm to where all do, is 0.06 eV.", "Up to 10 eV, the mean ε₂, smoothed by 0.1 eV, has peaks of 1.5 at 3.6 eV and 0.69 at 4.3 eV.", "Sunlight (AM1.5G) offers 1.1 mA/cm² above the band gap of 3.18 eV, of which a film 500 nm thick on a mirror, with no reflection at its front, absorbs 0.6 by direct transitions. With only the radiative loss of a perfect absorber with that gap, a film's efficiency would be 1.6%. That is as uncertain as the absorption near the edge.", "The shift exceeds the gap that it corrects, so the strength of the absorption near the edge is uncertain. Where that absorption is strong, the index is uncertain too, even at long wavelengths. In a magnet one shift for all transitions is crude, and those within an ion's own shell, which colour many such crystals, are missing. Local fields, which are strong in a molecule or a molecular ion, would lower the index most along its bonds, and can halve the birefringence. r²SCAN misplaces the f levels of Eu, so the transitions from or to them are unreliable.", "The remaining notes are on the crystal's structure and ground state.", "The magnetic order is undecided, since the lowest states are too close to rank with confidence.", "The gap depends on the order: in r²SCAN and on the same k-points, another state, with opposed spins and no net moment, has a gap that is 0.09 eV wider."]}, "run_times": {"this_property": ["HSE06 single point with band energies (7 atoms, 50 k-points, bands at 6 k-points, spin-polarised): 37 s on 16 vCPUs (Intel Xeon).", "r²SCAN single point with independent-particle optics (7 atoms, 288 k-points, 79 bands, k·p interpolation between the k-points, spin-polarised): 47 s on 16 vCPUs (Intel Xeon).", "r²SCAN single point with independent-particle optics (7 atoms, 288 k-points, 1 k-point for the optics, 28 empty bands, spin-polarised): 48 s on 16 vCPUs (Intel Xeon).", "Together these used 35 vCPU-minutes."]}}